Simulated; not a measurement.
{"formula": "SrSnAs", "space_group": "P4/nmm", "property": "Mössbauer parameters", "of": {"nucleus": "119Sn"}, "method": {"name": "r²SCAN+rVV10", "program": "dft", "known_error": "In our tests its isomer shifts missed 27 measured ones by 0.12 mm/s on average, and its splittings were typically a quarter off, and too large for tin(II)."}, "notes": ["The parameters are for atoms at rest. Velocities are for the γ ray of 23.87 keV. The splitting has the sign of eQVzz, for the excited level's tabulated quadrupole moment Q of −132 mb (Stone, IAEA, INDC(NDS)-0833, 2021).", "The isomer shift is against CaSnO₃ or SnO₂, from the density at the nucleus by a straight line that is fitted to the measured shifts of 27 sites. How well it ranks similar crystals hasn't been tested.", "Spin–orbit coupling is left out, which can move the gradients at and beside Sn. In our tests it moved some heavy elements' by next to nothing, and Bi's in Bi₂Se₃ by over half."], "values": {"sites": {"Sn": {"isomer_shift_mm_per_s": 2.38, "quadrupole_splitting_mm_per_s": 1.5, "Vzz_1e21_V_per_m2": -18.1, "asymmetry": 0, "Vzz_axis": "along c (towards a neighbouring As)"}}}, "structure": {"origin_choice": 2, "cell": {"a": 4.428, "c": 9.109}, "sites": [["Sr", "2c", 0.25, 0.25, 0.1707], ["Sn", "2c", 0.25, 0.25, 0.5484], ["As", "2c", 0.25, 0.25, 0.8283]], "relaxed_in": "r²SCAN+rVV10", "starting_structure": "a calculated one, made by putting other elements into a structure from the Materials Project or the Crystallography Open Database and relaxing it with the learned potential PET-OMat"}, "ground_state": {"method": "r²SCAN+rVV10", "program": "dft", "energy_above_hull_meV_per_atom": 0, "magnetic_order": "none"}, "notes_on_the_results": {"notes": ["By Löwdin's projections, Sn's valence shell holds 1.48 s and 2.40 p electrons, of which the p orbital along the axis of Vzz holds 0.85 electrons, and the two across it 0.78 each on average. These counts move charge from anions to cations, so they compare only between sites with like neighbours, and to about 0.03 electron. In our tests an imbalance of under 0.2 electron followed the gradient poorly. In a few test crystals an s electron was worth about +3.6 mm/s of shift, and a p electron −0.4."]}, "run_times": {"this_property": ["r²SCAN+rVV10 single point with electric field gradients (6 atoms, 2,250 k-points): 12 s on 16 vCPUs (AMD EPYC).", "r²SCAN+rVV10 single point with electric field gradients (6 atoms, 1,000 k-points): 23 s on 4 vCPUs (AMD EPYC).", "r²SCAN+rVV10 single point (6 atoms, 486 k-points): 26 s on 4 vCPUs (AMD EPYC).", "Together these used 6.5 vCPU-minutes."]}}